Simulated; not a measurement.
{"formula": "BaC2", "space_group": "I4/mmm", "property": "relaxed structure and ground state", "method": {"name": "BEEF-vdW", "program": "VASP 6.6.1", "in_general": "The crystal is relaxed with density functional theory in VASP, a plane-wave PAW code, using BEEF-vdW, a nonlocal van der Waals functional that was trained on molecules, solids and surfaces, with spin. DFT starts from a learned potential's guess (PET-MAD or PET-OMat) where that lies near the starting structure, and from the starting structure too where the guess goes far. A few collinear magnetic orders are tried wherever a moment survives, and the relaxation keeps the starting symmetry unless such an order lowers it. All this is at 0 K, for perfectly ordered crystals, without zero-point energy, spin–orbit coupling or a Hubbard U. VASP gives the energies, forces and stresses, and our own optimiser moves the atoms and the cell, with the stress corrected for the finite cutoff."}, "structure": {"cell": {"a": 4.42, "c": 7.262}, "sites": [["Ba", "2a", 0, 0, 0], ["C", "4e", 0, 0, 0.4131]], "relaxed_in": "BEEF-vdW", "starting_structure": "a calculated one from the Materials Project", "before_relaxation": {"space_group": "I4/mmm", "cell": {"a": 4.407, "c": 7.269}, "sites": [["Ba", "2a", 0, 0, 0], ["C", "4e", 0, 0, 0.413]]}}, "values": {"volume_Å3_per_atom": 23.65, "density_g_per_cm3": 3.78, "formation_energy_eV_per_atom": -0.087, "band_gap_eV": 1.85, "least_direct_gap_eV": 2.51, "magnetic_order": "none"}, "notes_on_the_results": {"notes": ["Relaxed BaC₂: space group I4/mmm, 3 atoms in the primitive cell, 23.65 Å³ per atom, 3.78 g/cm³", "Neighbours: Ba has 10 C (2 at 3.00 and 8 at 3.19 Å). C has 1 C at 1.26 Å and 5 Ba (1 at 3.00 and 4 at 3.19 Å).", "Formation energy: −0.087 eV per atom, from bcc Ba (space group Im-3m) and graphite (space group P6_3/mmc).", "Magnetism: no moments survive from a start with parallel spins.", "Band gap (BEEF-vdW): 1.85 eV, indirect, from a point near k = (0.3, 0.03, 0.58) to the zone-boundary point k = (0.5, 0.5, 0). The least direct gap is 2.51 eV, at the zone-boundary point k = (0.5, 0.5, 0). Here k is in the reciprocal axes of the conventional cell."]}, "run_times": {"this_calculation": ["VASP, BEEF-vdW single point, 2 runs (3 atoms): 18 s (256 k-points) and 20 s (75 k-points, spin-polarised, light settings) on 16 vCPUs (Intel Xeon).", "The learned potential PET-OMat, finite-difference Hessian to precondition DFT's relaxation (3 atoms): 13 s on 4 vCPUs (AMD EPYC).", "VASP, BEEF-vdW relaxation (3 atoms, 75 k-points, 3 steps): 33 s on 16 vCPUs (Intel Xeon).", "VASP, BEEF-vdW single point with band energies (3 atoms, 5×5×5 k-mesh, bands at 127 k-points): 32 s on 16 vCPUs (Intel Xeon).", "Together these used 28 vCPU-minutes."]}}